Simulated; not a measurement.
{"formula": "SrNi2Fe(PO4)3", "space_group": "Imma", "property": "surface energy and band edges", "of": {"face": "(0 1 1)", "terminations": ["Sr, with 2 O at 0.52 Å, O at 1.54 Å and 2 P at 1.97 Å beneath it as cut", "Sr, with 2 O at 0.52 Å, Fe at 0.93 Å, O at 1.54 Å and 2 P at 1.97 Å beneath it as cut"]}, "method": {"name": "r²SCAN+U (U = 2.4 eV on Ni and 2.5 eV on Fe) on a slab", "program": "dft"}, "notes": ["The cut isn't flat, but goes round some atoms.", "The cut breaks 10.5 Sr–O (2.65 to 2.67 Å), 5.2 Ni–O (2.10 Å) and 3.9 Fe–O (1.97 to 2.08 Å) bonds per nm², for the two new faces together.", "The slab's two sides differ, so its energy and stress are their means, and any pair of numbers is in the order of the terminations.", "With a U, the d or f electrons at a face may have several states, and no other was sought.", "The slab is bare and stoichiometric. A learned potential (PET-OMat) chose its cut.", "The remaining notes are on the crystal's structure and ground state.", "In our tests on oxides, the gap in r²SCAN with a U missed measured ones by 0.5 eV on average, and was about as often too wide as too narrow.", "r²SCAN+U can choose the wrong magnetic order, or give one to a crystal that really has none."], "caution": "Some of these results are doubtful; see the notes after them.", "values": {"mean_surface_energy_J_per_m2": null, "ionisation_energy_eV": null, "electron_affinity_eV": null}, "structure": {"cell": {"a": 10.401, "b": 13.163, "c": 6.519}, "sites": [["Sr", "4e", 0, 0.25, 0.4086], ["Ni", "8g", 0.25, 0.6335, 0.25], ["Fe", "4a", 0, 0, 0], ["P", "4e", 0, 0.25, 0.9135], ["P", "8g", 0.25, 0.0714, 0.25], ["O", "8h", 0, 0.1558, 0.0505], ["O", "8i", 0.118, 0.25, 0.7682], ["O", "16j", 0.1383, 0.0066, 0.7935], ["O", "16j", 0.2112, 0.1356, 0.4339]], "relaxed_in": "r²SCAN+U (U = 2.4 eV on Ni and 2.5 eV on Fe)", "starting_structure": "a calculated one from the Materials Project", "slab": {"atoms": 228, "thickness_A": 17.5, "surface_cell": {"a": 10.4, "b": 14.69, "gamma": 90.0}}}, "ground_state": {"method": "r²SCAN+U", "program": "dft", "energy_above_hull_meV_per_atom": 0, "magnetic_order": "antiferromagnetic"}, "notes_on_the_results": {"notes": ["As cut, the slab has an electric field inside, from a polar cut or from charge that passes between its sides, and it wasn't relaxed. Another termination of this face needn't have one. Such a field tilts a slab's levels, and makes its energy depend on its thickness. So its figures are unreliable, and none is given as a value."], "on_the_method": {"known_error": "None applies, since it gives no value."}}, "run_times": {"this_property": ["The learned potential PET-OMat, first guess at the structure, which DFT may not use (76 atoms): 17 s on 4 vCPUs (AMD EPYC).", "The learned potential PET-OMat, screening and relaxations of candidate slabs, 6 runs: from 10 s (at most 96 atoms) to 11 min (at most 200 atoms, 1 face) on 16 vCPUs, summing to 31 min.", "r²SCAN+U relaxation in a fixed cell, 5 runs (spin-polarised, cell with vacuum): from 1.8 min (76 atoms, 6 k-points, 5 steps) to 30 min (152 atoms, 12 k-points, 5 steps) on 16 vCPUs (Intel Xeon), summing to 62 min.", "r²SCAN+U relaxation in a fixed cell, 2 runs (228 atoms, spin-polarised, cell with vacuum): 22 min (12 k-points, 6 steps) and 25 min (8 k-points, 5 steps) on 32 vCPUs (Intel Xeon).", "r²SCAN+U single point, 15 runs (spin-polarised): from 42 s (76 atoms, 4 k-points, cell with vacuum) to 28 min (228 atoms, 4 k-points, cell with vacuum) on 16 vCPUs, summing to 2.0 h.", "r²SCAN+U single point, 4 runs (228 atoms, spin-polarised, cell with vacuum): from 16 min (8 k-points) to 2.2 h (36 k-points) on 32 vCPUs (Intel Xeon), summing to 4.1 h.", "r²SCAN+U single point with band energies, 3 runs (spin-polarised): from 42 s (76 atoms, 8 k-points, bands at 1 k-point) to 47 min (228 atoms, 10 k-points, bands at 17 k-points, cell with vacuum) on 16 vCPUs (Intel Xeon), summing to 62 min.", "HSE06 single point with band energies (76 atoms, 4 k-points, bands at 3 k-points, spin-polarised): 76 s on 32 vCPUs (AMD EPYC).", "HSE06 single point (76 atoms, 4 k-points, spin-polarised, cell with vacuum): 4.0 min on 16 vCPUs (AMD EPYC).", "HSE06 single point, 2 runs (152 atoms, spin-polarised, cell with vacuum): 24 min (3 k-points) and 30 min (4 k-points) on 32 vCPUs (Intel Xeon).", "Together these used 260 vCPU-hours.", "These runs were for 5 cuts of its faces together."]}}